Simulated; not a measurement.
{"formula": "C19H15N2P", "space_group": "P-1", "property": "Bader charges", "method": {"name": "r²SCAN+rVV10, with Bader's analysis of the density", "program": "our DFT code", "known_error": "In our tests on over 100 crystals, our DFT code's and VASP's mean charges of an element differed by 0.01 e in the median, and by about 0.3 e at most, in perchlorates, where our DFT code's match a calculation with all the electrons."}, "notes": ["Sites are numbered by element in the order of the structure's list, and are given only where an element's atoms differ by 0.05 e or more.", "A Bader charge is not an oxidation state: in a salt it's usually smaller, and in an alloy it also counts how the atoms share the space.", "Our own script averages the atoms' charges, and gives any maximum of the density on a bond between two like atoms of a non-metal or metalloid to those atoms.", "The remaining notes are on the crystal's structure and ground state.", "In a crystal of molecules, the gap in r²SCAN+rVV10 was typically 35 to 45% narrower than by G₀W₀ in our tests."], "values": {"mean_charges_e": {"C": -0.01, "H": 0.08, "P": 1.88, "N": -1.44}, "charges_of_unlike_sites_e": {"C1": -0.03, "C2": -0.02, "C3": -0.03, "C4": -0.02, "C5": -0.04, "C6": -0.04, "C7": -0.03, "C8": -0.01, "C9": 0.1, "C10": -0.04, "C11": -0.61, "C12": 0.48, "C13": 0.89, "C14": -0.05, "C15": -0.04, "C16": -0.05, "C17": -0.04, "C18": -0.64, "C19": -0.04, "H1": 0.06, "H2": 0.05, "H3": 0.07, "H4": 0.05, "H5": 0.05, "H6": 0.06, "H7": 0.07, "H8": 0.06, "H9": 0.04, "H10": 0.05, "H11": 0.04, "H12": 0.06, "H13": 0.07, "H14": 0.48, "H15": 0.05, "N1": -1.3, "N2": -1.58}, "mean_basin_volumes_Å3": {"C": 11.3, "H": 6.4, "P": 17.7, "N": 18.5}}, "structure": {"cell": {"a": 8.323, "b": 9.417, "c": 10.979, "alpha": 94.49, "beta": 111.46, "gamma": 107.1}, "sites": [["C", "2i", -0.0031, 0.2767, 0.4495], ["C", "2i", 0.0299, 0.181, 0.6494], ["C", "2i", 0.0422, 0.4683, 0.1624], ["C", "2i", 0.0641, 0.8373, 0.487], ["C", "2i", 0.0733, 0.8009, 0.9262], ["C", "2i", 0.1019, 0.6627, 0.9199], ["C", "2i", 0.0984, 0.1911, 0.1493], ["C", "2i", 0.1481, 0.4062, 0.5204], ["C", "2i", 0.1841, 0.3119, 0.7226], ["C", "2i", 0.2126, 0.4601, 0.2382], ["C", "2i", 0.2432, 0.322, 0.232], ["C", "2i", 0.2474, 0.4275, 0.6585], ["C", "2i", 0.2797, 0.3261, 0.8615], ["C", "2i", 0.3924, 0.0271, 0.3425], ["C", "2i", 0.3898, 0.8802, 0.3125], ["C", "2i", 0.4509, 0.0396, 0.8282], ["C", "2i", 0.4519, 0.8933, 0.8002], ["C", "2i", 0.4704, 0.1414, 0.2861], ["C", "2i", 0.4698, 0.8471, 0.2279], ["H", "2i", 0.0118, 0.9053, 0.2977], ["H", "2i", 0.022, 0.5768, 0.1665], ["H", "2i", 0.0754, 0.7351, 0.6574], ["H", "2i", 0.1197, 0.0831, 0.1418], ["H", "2i", 0.1848, 0.9028, 0.9916], ["H", "2i", 0.1823, 0.9385, 0.5442], ["H", "2i", 0.1911, 0.4936, 0.4692], ["H", "2i", 0.235, 0.6563, 0.9796], ["H", "2i", 0.3244, 0.5614, 0.3043], ["H", "2i", 0.3285, 0.7935, 0.3577], ["H", "2i", 0.3359, 0.0543, 0.4124], ["H", "2i", 0.3894, 0.0659, 0.8946], ["H", "2i", 0.3905, 0.8055, 0.8445], ["H", "2i", 0.4606, 0.5668, 0.8314], ["H", "2i", 0.47, 0.7332, 0.2054], ["P", "2i", 0.4738, 0.3297, 0.3411], ["N", "2i", 0.3619, 0.3378, 0.975], ["N", "2i", 0.4003, 0.5549, 0.7301]], "relaxed_in": "r²SCAN+rVV10", "starting_structure": "a measured one from the Crystallography Open Database"}, "ground_state": {"method": "r²SCAN+rVV10", "program": "our DFT code", "energy_above_hull_meV_per_atom": 214, "magnetic_order": "none"}, "notes_on_the_results": {"notes": ["The basins leave out 2% of the cell, where the density is under 0.001 electrons per bohr³.", "The remaining notes are on the crystal's structure and ground state.", "Its volume ends 6% smaller than in the measured structure from which it began. The calculation leaves out thermal and zero-point expansion."]}, "run_times": {"this_property": ["Our DFT code, r²SCAN+rVV10 single point with Bader charges (74 atoms, 60 k-points): 39 s on 16 vCPUs (AMD EPYC)."]}}